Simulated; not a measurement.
{"material": "amorphous Zr₇₁Y₁₅Si₁₄ oxide", "family": "amorphous high-κ oxides", "design": {"base": "Zr", "second": "Si", "second_percent": 14, "third": "Y", "third_percent": 15, "fourth": null, "fourth_percent": 0, "nitrogen": 0}, "nominal_atomic_percent": {"O": 65.81, "Si": 4.79, "Y": 5.13, "Zr": 24.27}, "method": "The learned potential PET-MAD-S 1.6 cooled 6 melts of about 100 atoms (starting temperature 3500 to 4100 K) at 77 to 91 K/ps, with its pressure corrected to DFT's, to 45% of their starting temperature, and then to 300 K in a few ps. r²SCAN+rVV10 then relaxed each glass's atoms and volume at 0 K. Springs kept the hot anions from pairing. So fast a quench leaves more disorder than a real glass has, and the composition may really crystallise or unmix. VASP then calculated the cells in r²SCAN+rVV10 at one k-point, without spin. A cell counts as relaxed if no force is over 0.15 eV/Å. A learned potential proposes how the ions follow a strain or a field, and directions in which it slides are pinned. That can leave one cell's modulus a fifth too high. The moduli are Voigt's averages, an upper bound. Neighbours are counted within 1.32 times the cation's usual distance to its three nearest anions, and their means are over the cations. The mean bond length averages each kind of bond's median. The formation energy is from the elements' crystals and molecules, whose runs had their own cutoff and k-meshes, with no correction. The electrons' responses are plain r²SCAN's. The spectrum is of independent electrons on a finer mesh, with the empty bands raised by HSE06's shift. Tauc's line is fitted where α is 30,000 to 200,000 per cm, and no gap is given where it ends well below the cells' lowest transitions. The index is at 633 nm, from ε∞ in a finite field, with that spectrum's dispersion.", "check_against_measurements": {"summary": "Against measurements on dense films and bulk glasses of oxides and oxynitrides, this method's mean error, and its root-mean-square error in a change, were: density 1% low and 5% (45 cases); Young's modulus 18% low and 21% (29 cases); index 1% high and 3% (34 cases); dielectric constant κ 3% low and 37% (76 cases); Tauc gap 13% low and 23% (31 cases, and 1 with no value). Over amorphous materials of all sorts, they were 1% high and 2% for 50 bond lengths, and 1% high and 13% for 53 coordination numbers. No formation energy or thermal conductivity was compared.", "properties": {"density": {"bar": "met", "least_change_taken_as_resolved": "12%"}, "Young's modulus": {"bar": "missed, with an error in a change of 21% (23% among films), against a bar of 11% and 64% for predicting no change", "least_change_taken_as_resolved": "26%"}, "refractive index": {"bar": "missed, with an error in a change of 4.1% among films, against a bar of 3.5% and 19% for predicting no change", "least_change_taken_as_resolved": "7%"}, "dielectric constant κ": {"bar": "missed, with an error in a change of 37% (45% among films), against a bar of 15% and 90% for predicting no change", "least_change_taken_as_resolved": "57%"}, "Tauc gap": {"bar": "missed, with an error in a change of 23%, against a bar of 9% and 39% for predicting no change", "least_change_taken_as_resolved": "26%"}, "mean bond length": {"bar": "missed, with an error in a change of 2.7% among films, against a bar of 2% and 22% for predicting no change", "least_change_taken_as_resolved": "4%"}, "mean coordination number": {"bar": "missed, with an error in a change of 13% (15% among films), against a bar of 10% and 69% for predicting no change", "least_change_taken_as_resolved": "17%"}}}, "known_limit": "In the comparison with measurements, five of nine films with much La or Zr had a calculated κ of 1.6 to 1.8 times the measured one, though two of LaLuO₃ had a third too little. So a rise in κ that comes from adding either may not be real.", "density_g_per_cm3": {"mean": 5.06, "standard_error": 0.08, "cells": 6}, "youngs_modulus_gpa": {"mean": 129.735, "standard_error": 6.718, "cells": 6}, "refractive_index": {"mean": 2.079, "standard_error": 0.02, "cells": 4}, "static_dielectric_constant": {"mean": 20.711, "standard_error": 1.331, "cells": 4}, "tauc_gap_ev": {"mean": 5.144, "standard_error": 0.055, "cells": 4}, "mean_coordination": {"mean": 6.211, "standard_error": 0.088, "cells": 6}, "mean_bond_length_angstrom": {"mean": 2.125, "standard_error": 0.007, "cells": 6}, "formation_energy_ev_per_atom": {"mean": -3.592, "standard_error": 0.012, "cells": 6}, "reuss_lower_bound_on_youngs_modulus_gpa": 117.668, "neighbours": {"O": {"Si": {"number": 0.298, "median_distance_angstrom": 1.63}, "Y": {"number": 0.527, "median_distance_angstrom": 2.324}, "Zr": {"number": 2.399, "median_distance_angstrom": 2.142}}, "Si": {"O": {"number": 4.034, "median_distance_angstrom": 1.63}}, "Y": {"O": {"number": 6.9, "median_distance_angstrom": 2.324}}, "Zr": {"O": {"number": 6.503, "median_distance_angstrom": 2.142}}}, "spectrum": {"note": "Near and below the gap it includes the defect states that so fast a quench leaves.", "photon_energy_ev": [4.1, 4.6, 5.1, 5.6, 6.1, 6.6, 7.1, 7.6, 8.1], "epsilon_2": [0.0, 0.0, 0.03, 0.326, 1.233, 2.677, 4.089, 4.746, 5.008]}, "notes_on_the_results": {"remarks": ["HSE06's highest filled and lowest empty levels at Γ, which may be a defect's, lie 5.24, 4.96, 4.94, 5.02 eV apart in the cells. It puts the six levels on each side of the gap 1.14 eV further apart, on average, than r²SCAN does.", "Tauc's line is fitted to the cells' mean r²SCAN spectrum of independent electrons, raised by that much, where α is 30,000 to 200,000 cm⁻¹. α first reaches 10,000 cm⁻¹ at 5.35 eV and 100,000 cm⁻¹ at 5.95 eV.", "The cells' own indices are 2.065, 2.034, 2.129, 2.086, and those cells' mean density is 5.063 g/cm³."]}, "run_times": ["melt and quench on the learned potential PET-MAD-S 1.6 (with VASP's single points, to correct its pressure), 6 runs (97 to 102 atoms): 5,458 to 5,851 s each on 4 vCPUs (AMD EPYC).", "r²SCAN+rVV10 relaxation in VASP, 6 runs (97 to 102 atoms): 229 to 940 s each on 16 vCPUs (AMD EPYC).", "r²SCAN response to a field in VASP, 4 runs (97 to 102 atoms): 972 to 1,698 s each on 16 vCPUs (AMD EPYC).", "r²SCAN+rVV10 force constants in VASP, 4 runs (97 to 102 atoms): 439 to 957 s each on 16 vCPUs (AMD EPYC, Intel Xeon).", "r²SCAN+rVV10 elastic constants in VASP, 6 runs (97 to 102 atoms): 633 to 1,439 s each on 16 vCPUs (AMD EPYC, Intel Xeon).", "HSE06 levels in VASP, 4 runs (97 to 102 atoms): 196 to 360 s each on 16 vCPUs (AMD EPYC, Intel Xeon).", "r²SCAN optical spectrum in VASP, 4 runs (97 to 102 atoms): 664 to 1,038 s each on 16 vCPUs (AMD EPYC, Intel Xeon)."]}